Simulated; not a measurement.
{"formula": "LiSrAlF6", "space_group": "P-31c", "property": "relaxed structure and ground state", "method": {"name": "revPBE", "program": "dft", "in_general": "The crystal is relaxed with density functional theory in a plane-wave PAW code, using revPBE, a GGA functional, with spin. DFT starts from a learned potential's guess (PET-MAD or PET-OMat) where that lies near the starting structure, and from the starting structure too where the guess goes far. A few collinear magnetic orders are tried wherever a moment survives, and the relaxation keeps the starting symmetry unless such an order lowers it. All this is at 0 K, for perfectly ordered crystals, without zero-point energy, spin–orbit coupling, a Hubbard U or long-range dispersion forces."}, "structure": {"cell": {"a": 5.243, "c": 10.453}, "sites": [["Li", "2c", "1/3", "2/3", 0.25], ["Sr", "2b", 0, 0, 0], ["Al", "2d", "2/3", "1/3", 0.25], ["F", "12i", 0.035, 0.3872, 0.649]], "relaxed_in": "revPBE", "starting_structure": "a calculated one from the Materials Project", "before_relaxation": {"space_group": "P-31c", "cell": {"a": 5.04, "c": 10.247}, "sites": [["Li", "2c", "1/3", "2/3", 0.25], ["Sr", "2b", 0, 0, 0], ["Al", "2d", "2/3", "1/3", 0.25], ["F", "12i", 0.0279, 0.3861, 0.649]]}}, "values": {"volume_Å3_per_atom": 13.83, "density_g_per_cm3": 3.14, "formation_energy_eV_per_atom": -3.462, "band_gap_eV": 7.38, "least_direct_gap_eV": 7.41, "magnetic_order": "none"}, "notes_on_the_results": {"notes": ["Relaxed LiSrAlF₆: space group P-31c, 18 atoms in the primitive cell, 13.83 Å³ per atom, 3.14 g/cm³", "Neighbours: Li has 6 F at 2.09 Å [LiF₆ octahedron, angles 74 to 97°]. Sr has 6 F at 2.49 Å [SrF₆ octahedron, angles 85 to 95°]. Al has 6 F at 1.85 Å [AlF₆ octahedron, angles 86 to 93°]. F has 1 Al at 1.85 Å, 1 Li at 2.09 Å and 1 Sr at 2.49 Å. The shortest Li–Al distance is 3.03 Å, Li–Sr 4.00 Å and Sr–Al 4.00 Å.", "Formation energy: −3.462 eV per atom, from bcc Li (space group Im-3m), fcc Sr (space group Fm-3m, ferromagnetic in revPBE, unlike the real metal), fcc Al (space group Fm-3m) and F₂ molecules.", "Magnetism: no moments survive from a start with parallel spins.", "Band gap (revPBE): 7.38 eV, indirect, from a point near k = (0.23, 0.23, 0.35) to Γ. The least direct gap is 7.41 eV, at Γ. Here k is in the reciprocal axes of the conventional cell."]}, "run_times": {"this_calculation": ["revPBE single point, 2 runs (18 atoms): 25 s (48 k-points, spin-polarised) and 32 s (196 k-points) on 4 vCPUs (Intel Xeon).", "revPBE relaxation (18 atoms, 48 k-points, 6 steps): 30 s on 4 vCPUs (Intel Xeon).", "revPBE single point with band energies, 2 runs (18 atoms, 48 k-points): 18 s (bands at 15 k-points) and 34 s (bands at 36 k-points) on 4 vCPUs (Intel Xeon).", "Together these used 9.3 vCPU-minutes."]}}